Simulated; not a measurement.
{"formula": "AgPdZr2F11", "space_group": "C2/m", "property": "band gap", "method": {"name": "HSE06, without phonons or spin–orbit coupling", "program": "dft", "known_error": "In our one test on a magnet of a 4d or 5d metal HSE06's gap was about 2 eV wider than the measured one, and in 44 magnetic insulators of 3d metals it missed by 0.7 eV on average."}, "notes": ["Whether the gap is direct is judged in the zone of the magnetic cell, which is twice as large as the crystal's primitive cell and folds its bands.", "Excitations within a partly filled d shell can absorb light far below this gap.", "The remaining notes are on the crystal's structure and ground state.", "r²SCAN can choose the wrong magnetic order, or give one to a crystal that really has none."], "structure": {"cell": {"a": 9.469, "b": 6.992, "c": 7.842, "beta": 116.38}, "sites": [["Ag", "2a", 0, 0, 0], ["Pd", "2c", 0, 0, 0.5], ["Zr", "4i", 0.4933, 0, 0.7638], ["F", "2d", 0, 0.5, 0.5], ["F", "4g", 0, 0.3362, 0], ["F", "4i", 0.2556, 0, 0.6534], ["F", "4i", 0.2764, 0, 0.1071], ["F", "8j", 0.0168, 0.2151, 0.3079]], "relaxed_in": "r²SCAN", "starting_structure": "a measured one from the Crystallography Open Database"}, "values": {"band_gap_eV": 3.16, "gap_type": "direct", "least_direct_gap_eV": 3.16}, "ground_state": {"method": "r²SCAN", "program": "dft", "energy_above_hull_meV_per_atom": 21, "band_gap_eV": 1.39, "magnetic_order": "antiferromagnetic"}, "run_times": {"this_property": ["HSE06 single point with band energies (30 atoms, 18 k-points, bands at 9 k-points, spin-polarised): 12 min on 16 vCPUs (AMD EPYC)."]}}